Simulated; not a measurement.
{"material": "amorphous Be₀.₇Ta₀.₃O₀.₈₈N₀.₃₈ on 4H-SiC", "family": "amorphous insulators on GaN and silicon carbide", "design": {"channel": "4H-SiC", "host": "Be", "guest": "Ta", "share": 0.3, "nitrogen": 0.3}, "what": "one periodic stack of amorphous Be₀.₇Ta₀.₃O₀.₈₈N₀.₃₈ and 4H-SiC(0001), with two interfaces", "formula": "Be38Ta16C120H24N24O54Si120", "method": "Quenched from the melt with the learned potential PET-MAD, and partly relaxed in r²SCAN with the channel's inner planes held. The barriers use this stack's line-up, HSE06 edges for the channel, and dielectric-dependent PBE0 edges for the vibrating glass. The channel is two mirrored halves, whose backs are capped with hydrogen and face each other across a gap.", "check_against_measurements": {"summary": "Barriers for holes were compared with 18 photoemission values from three groups, mostly of simple oxides on GaN. A change of insulator within one group's values was 0.63 eV off, against 1.03 eV for predicting no change, but among the metal oxides alone it was hardly better than predicting no change. Barriers for electrons failed the same check (1.6 eV off, no better than no change), and oxynitrides, the interface's own dipole and the other properties are unchecked.", "properties": {"barrier for holes": {"bar": "missed, with an error in a change of 0.63 eV, where 0.5 was allowed and predicting no change gives 1.03", "least_change_taken_as_resolved": "0.65 eV"}}, "failed": {"barrier for electrons": "an error in a change of 1.63 eV, against a bar of 0.50 and 1.60 for predicting no change"}}, "known_limit": "Against 12 measured cases on GaN and SiC, ten of this method's conduction edges were within about 0.8 eV, as often high as low. MgO's was about 3 eV too low, and that of an oxide of Al and Ti 1.5 eV too high. So a change in the barrier for electrons between insulators was no better than predicting none.", "caveats": ["By our own rule, a cell is partly crystallised if its cations' strongest Bragg peak is over half a perfect crystal's. Glassy ones have 0.15 to 0.4 of it, and some lie between.", "The hybrid's gaps of these glasses can miss those of real films by about 2 eV either way. Silica's is 9.9 eV against a measured 8.9 (Afanas'ev and Stesmans, 2000), and MgO's barriers on GaN are 2.3 eV for holes and 0.1 for electrons, against a measured 1.2 and 2.8 (Supardan and colleagues, 2019)."], "quench_ps": 14.1, "partly_crystallised": false, "strongest_bragg_peak_of_the_cations": 0.173, "barriers_ev": {"electrons": 0.291, "holes": 1.28}, "r2scan_gap_at_one_k_point_ev": 2.582, "largest_force_left_ev_angstrom": 0.044, "structure_from_learned_potential": {"lattice_angstrom": [[9.228, 5.328, 0.0], [-9.228, 5.328, 0.0], [0.0, 0.0, 44.187]], "sites_fractional": [["Si", 0.9954, 0.5021, 0.6196], ["Si", 0.1706, 0.84, 0.6212], ["Si", 0.9972, 0.0044, 0.6203], ["Si", 0.1616, 0.3335, 0.621], ["Si", 0.3274, 0.6641, 0.6196], ["Si", 0.336, 0.1679, 0.6209], ["Si", 0.4966, 0.5017, 0.6198], ["Si", 0.6676, 0.8312, 0.6197], ["Si", 0.5009, 0.0047, 0.6216], ["Si", 0.6698, 0.338, 0.6202], ["Si", 0.8328, 0.6672, 0.6184], ["Si", 0.829, 0.166, 0.6206], ["C", 0.1638, 0.6694, 0.6064], ["C", 0.3358, 0.0027, 0.6058], ["C", 0.1672, 0.1689, 0.6072], ["C", 0.3286, 0.498, 0.6057], ["C", 0.4991, 0.8338, 0.6078], ["C", 0.5006, 0.3361, 0.6069], ["C", 0.6649, 0.6659, 0.6052], ["C", 0.8297, 0.0001, 0.6055], ["C", 0.6649, 0.1684, 0.606], ["C", 0.8322, 0.5024, 0.6043], ["C", 0.0011, 0.8376, 0.6069], ["C", 0.9972, 0.3339, 0.6062], ["Si", 0.1659, 0.6672, 0.5634], ["Si", 0.3341, 0.0006, 0.5634], ["Si", 0.1669, 0.1672, 0.5638], ["Si", 0.332, 0.4991, 0.5632], ["Si", 0.5, 0.8338, 0.5638], ["Si", 0.5002, 0.3337, 0.5636], ["Si", 0.6662, 0.6663, 0.5628], ["Si", 0.8324, 1.0, 0.5631], ["Si", 0.6662, 0.1668, 0.5635], ["Si", 0.833, 0.5, 0.5625], ["Si", 0.0006, 0.8343, 0.5636], ["Si", 0.9995, 0.3333, 0.5635], ["C", 0.1667, 0.5, 0.5491], ["C", 0.3333, 0.8333, 0.5491], ["C", 0.1667, 1.0, 0.5491], ["C", 0.3333, 0.3333, 0.5491], ["C", 0.5, 0.6667, 0.5491], ["C", 0.5, 0.1667, 0.5491], ["C", 0.6667, 0.5, 0.5491], ["C", 0.8333, 0.8333, 0.5491], ["C", 0.6667, 1.0, 0.5491], ["C", 0.8333, 0.3333, 0.5491], ["C", 0.0, 0.6667, 0.5491], ["C", 0.0, 0.1667, 0.5491], ["Si", 0.1667, 0.5, 0.5062], ["Si", 0.3333, 0.8333, 0.5062], ["Si", 0.1667, 1.0, 0.5062], ["Si", 0.3333, 0.3333, 0.5062], ["Si", 0.5, 0.6667, 0.5062], ["Si", 0.5, 0.1667, 0.5062], ["Si", 0.6667, 0.5, 0.5062], ["Si", 0.8333, 0.8333, 0.5062], ["Si", 0.6667, 1.0, 0.5062], ["Si", 0.8333, 0.3333, 0.5062], ["Si", 0.0, 0.6667, 0.5062], ["Si", 0.0, 0.1667, 0.5062], ["C", 0.1667, 0.6667, 0.4919], ["C", 0.3333, 0.0, 0.4919], ["C", 0.1667, 0.1667, 0.4919], ["C", 0.3333, 0.5, 0.4919], ["C", 0.5, 0.8333, 0.4919], ["C", 0.5, 0.3333, 0.4919], ["C", 0.6667, 0.6667, 0.4919], ["C", 0.8333, 0.0, 0.4919], ["C", 0.6667, 0.1667, 0.4919], ["C", 0.8333, 0.5, 0.4919], ["C", 0.0, 0.8333, 0.4919], ["C", 0.0, 0.3333, 0.4919], ["Si", 0.1667, 0.6667, 0.4492], ["Si", 0.3333, 0.0, 0.4492], ["Si", 0.1667, 0.1667, 0.4492], ["Si", 0.3333, 0.5, 0.4492], ["Si", 0.5, 0.8333, 0.4492], ["Si", 0.5, 0.3333, 0.4492], ["Si", 0.6667, 0.6667, 0.4492], ["Si", 0.8333, 0.0, 0.4492], ["Si", 0.6667, 0.1667, 0.4492], ["Si", 0.8333, 0.5, 0.4492], ["Si", 0.0, 0.8333, 0.4492], ["Si", 0.0, 0.3333, 0.4492], ["C", 1.0, 0.5, 0.4351], ["C", 0.1667, 0.8333, 0.4351], ["C", 0.0, 0.0, 0.4351], ["C", 0.1667, 0.3333, 0.4351], ["C", 0.3333, 0.6667, 0.4351], ["C", 0.3333, 0.1667, 0.4351], ["C", 0.5, 0.5, 0.4351], ["C", 0.6667, 0.8333, 0.4351], ["C", 0.5, 1.0, 0.4351], ["C", 0.6667, 0.3333, 0.4351], ["C", 0.8333, 0.6667, 0.4351], ["C", 0.8333, 0.1667, 0.4351], ["Si", 1.0, 0.5, 0.3923], ["Si", 0.1667, 0.8333, 0.3923], ["Si", 0.0, 0.0, 0.3923], ["Si", 0.1667, 0.3333, 0.3923], ["Si", 0.3333, 0.6667, 0.3923], ["Si", 0.3333, 0.1667, 0.3923], ["Si", 0.5, 0.5, 0.3923], ["Si", 0.6667, 0.8333, 0.3923], ["Si", 0.5, 1.0, 0.3923], ["Si", 0.6667, 0.3333, 0.3923], ["Si", 0.8333, 0.6667, 0.3923], ["Si", 0.8333, 0.1667, 0.3923], ["C", 0.1667, 0.6667, 0.378], ["C", 0.3333, 0.0, 0.378], ["C", 0.1667, 0.1667, 0.378], ["C", 0.3333, 0.5, 0.378], ["C", 0.5, 0.8333, 0.378], ["C", 0.5, 0.3333, 0.378], ["C", 0.6667, 0.6667, 0.378], ["C", 0.8333, 0.0, 0.378], ["C", 0.6667, 0.1667, 0.378], ["C", 0.8333, 0.5, 0.378], ["C", 0.0, 0.8333, 0.378], ["C", 0.0, 0.3333, 0.378], ["H", 0.1667, 0.6667, 0.3538], ["H", 0.3333, 0.0, 0.3538], ["H", 0.1667, 0.1667, 0.3538], ["H", 0.3333, 0.5, 0.3538], ["H", 0.5, 0.8333, 0.3538], ["H", 0.5, 0.3333, 0.3538], ["H", 0.6667, 0.6667, 0.3538], ["H", 0.8333, 0.0, 0.3538], ["H", 0.6667, 0.1667, 0.3538], ["H", 0.8333, 0.5, 0.3538], ["H", 0.0, 0.8333, 0.3538], ["H", 0.0, 0.3333, 0.3538], ["Si", 0.0037, 0.5034, 0.0004], ["Si", 0.1632, 0.8327, 0.0007], ["Si", 0.0054, 0.0014, 0.0013], ["Si", 0.1667, 0.3326, 0.9985], ["Si", 0.3355, 0.6738, 0.9999], ["Si", 0.3332, 0.1663, 0.9969], ["Si", 0.4976, 0.5033, 0.0003], ["Si", 0.6676, 0.8369, 0.001], ["Si", 0.4984, 0.0029, 0.9984], ["Si", 0.6719, 0.3409, 0.9988], ["Si", 0.8335, 0.672, 0.0008], ["Si", 0.8395, 0.166, 0.0001], ["C", 0.1688, 0.6698, 0.0147], ["C", 0.3323, 0.0015, 0.0128], ["C", 0.1709, 0.1692, 0.014], ["C", 0.3309, 0.5029, 0.0135], ["C", 0.5011, 0.8385, 0.0142], ["C", 0.4993, 0.3336, 0.0123], ["C", 0.6654, 0.6677, 0.0146], ["C", 0.8369, 0.0001, 0.0149], ["C", 0.6692, 0.1687, 0.0121], ["C", 0.8371, 0.5053, 0.0139], ["C", 0.0, 0.834, 0.0154], ["C", 0.0015, 0.3349, 0.0136], ["Si", 0.1672, 0.6672, 0.0572], ["Si", 0.3332, 0.0007, 0.0564], ["Si", 0.1681, 0.1674, 0.0567], ["Si", 0.3325, 0.5004, 0.0566], ["Si", 0.4999, 0.8344, 0.057], ["Si", 0.4992, 0.3328, 0.0561], ["Si", 0.6664, 0.6666, 0.0572], ["Si", 0.834, 1.0, 0.0573], ["Si", 0.6669, 0.1668, 0.0561], ["Si", 0.8339, 0.501, 0.0569], ["Si", 1.0, 0.8333, 0.0576], ["Si", 0.0004, 0.3335, 0.0567], ["C", 0.1667, 0.5, 0.0711], ["C", 0.3333, 0.8333, 0.0711], ["C", 0.1667, 1.0, 0.0711], ["C", 0.3333, 0.3333, 0.0711], ["C", 0.5, 0.6667, 0.0711], ["C", 0.5, 0.1667, 0.0711], ["C", 0.6667, 0.5, 0.0711], ["C", 0.8333, 0.8333, 0.0711], ["C", 0.6667, 1.0, 0.0711], ["C", 0.8333, 0.3333, 0.0711], ["C", 0.0, 0.6667, 0.0711], ["C", 0.0, 0.1667, 0.0711], ["Si", 0.1667, 0.5, 0.114], ["Si", 0.3333, 0.8333, 0.114], ["Si", 0.1667, 1.0, 0.114], ["Si", 0.3333, 0.3333, 0.114], ["Si", 0.5, 0.6667, 0.114], ["Si", 0.5, 0.1667, 0.114], ["Si", 0.6667, 0.5, 0.114], ["Si", 0.8333, 0.8333, 0.114], ["Si", 0.6667, 1.0, 0.114], ["Si", 0.8333, 0.3333, 0.114], ["Si", 0.0, 0.6667, 0.114], ["Si", 0.0, 0.1667, 0.114], ["C", 0.1667, 0.6667, 0.1282], ["C", 0.3333, 0.0, 0.1282], ["C", 0.1667, 0.1667, 0.1282], ["C", 0.3333, 0.5, 0.1282], ["C", 0.5, 0.8333, 0.1282], ["C", 0.5, 0.3333, 0.1282], ["C", 0.6667, 0.6667, 0.1282], ["C", 0.8333, 0.0, 0.1282], ["C", 0.6667, 0.1667, 0.1282], ["C", 0.8333, 0.5, 0.1282], ["C", 0.0, 0.8333, 0.1282], ["C", 0.0, 0.3333, 0.1282], ["Si", 0.1667, 0.6667, 0.171], ["Si", 0.3333, 0.0, 0.171], ["Si", 0.1667, 0.1667, 0.171], ["Si", 0.3333, 0.5, 0.171], ["Si", 0.5, 0.8333, 0.171], ["Si", 0.5, 0.3333, 0.171], ["Si", 0.6667, 0.6667, 0.171], ["Si", 0.8333, 0.0, 0.171], ["Si", 0.6667, 0.1667, 0.171], ["Si", 0.8333, 0.5, 0.171], ["Si", 0.0, 0.8333, 0.171], ["Si", 0.0, 0.3333, 0.171], ["C", 1.0, 0.5, 0.1851], ["C", 0.1667, 0.8333, 0.1851], ["C", 0.0, 0.0, 0.1851], ["C", 0.1667, 0.3333, 0.1851], ["C", 0.3333, 0.6667, 0.1851], ["C", 0.3333, 0.1667, 0.1851], ["C", 0.5, 0.5, 0.1851], ["C", 0.6667, 0.8333, 0.1851], ["C", 0.5, 1.0, 0.1851], ["C", 0.6667, 0.3333, 0.1851], ["C", 0.8333, 0.6667, 0.1851], ["C", 0.8333, 0.1667, 0.1851], ["Si", 1.0, 0.5, 0.2279], ["Si", 0.1667, 0.8333, 0.2279], ["Si", 0.0, 0.0, 0.2279], ["Si", 0.1667, 0.3333, 0.2279], ["Si", 0.3333, 0.6667, 0.2279], ["Si", 0.3333, 0.1667, 0.2279], ["Si", 0.5, 0.5, 0.2279], ["Si", 0.6667, 0.8333, 0.2279], ["Si", 0.5, 1.0, 0.2279], ["Si", 0.6667, 0.3333, 0.2279], ["Si", 0.8333, 0.6667, 0.2279], ["Si", 0.8333, 0.1667, 0.2279], ["C", 0.1667, 0.6667, 0.2422], ["C", 0.3333, 0.0, 0.2422], ["C", 0.1667, 0.1667, 0.2422], ["C", 0.3333, 0.5, 0.2422], ["C", 0.5, 0.8333, 0.2422], ["C", 0.5, 0.3333, 0.2422], ["C", 0.6667, 0.6667, 0.2422], ["C", 0.8333, 0.0, 0.2422], ["C", 0.6667, 0.1667, 0.2422], ["C", 0.8333, 0.5, 0.2422], ["C", 0.0, 0.8333, 0.2422], ["C", 0.0, 0.3333, 0.2422], ["H", 0.1667, 0.6667, 0.2664], ["H", 0.3333, 0.0, 0.2664], ["H", 0.1667, 0.1667, 0.2664], ["H", 0.3333, 0.5, 0.2664], ["H", 0.5, 0.8333, 0.2664], ["H", 0.5, 0.3333, 0.2664], ["H", 0.6667, 0.6667, 0.2664], ["H", 0.8333, 0.0, 0.2664], ["H", 0.6667, 0.1667, 0.2664], ["H", 0.8333, 0.5, 0.2664], ["H", 0.0, 0.8333, 0.2664], ["H", 0.0, 0.3333, 0.2664], ["O", 0.1485, 0.982, 0.8612], ["N", 0.1651, 0.3118, 0.9597], ["N", 0.2311, 0.6491, 0.7708], ["N", 0.9506, 0.1231, 0.8373], ["N", 0.9955, 0.7026, 0.7097], ["N", 0.1716, 0.5369, 0.7155], ["O", 0.4942, 0.5488, 0.8641], ["Be", 0.7275, 0.1162, 0.7688], ["Be", 0.1494, 0.1472, 0.9473], ["N", 0.9016, 0.5479, 0.7807], ["Be", 0.019, 0.4827, 0.9292], ["O", 0.8586, 0.1487, 0.9633], ["Be", 0.1673, 0.6824, 0.9514], ["O", 0.8287, 0.7814, 0.7576], ["O", 0.3107, 0.6409, 0.656], ["N", 0.8238, 0.1684, 0.6596], ["Be", 0.322, 0.05, 0.8705], ["Ta", 0.8429, 0.5431, 0.6874], ["Ta", 0.4376, 0.0835, 0.9245], ["Ta", 0.3979, 0.8498, 0.8493], ["Be", 0.2542, 0.7414, 0.8973], ["Be", 0.1079, 0.8493, 0.8398], ["Be", 0.495, 0.7684, 0.9455], ["Be", 0.2216, 0.132, 0.7797], ["O", 0.3916, 0.5343, 0.7802], ["Ta", 0.7623, 0.9705, 0.8329], ["O", 0.3719, 0.1836, 0.893], ["Ta", 0.4796, 0.3603, 0.7212], ["O", 0.2301, 0.225, 0.8074], ["O", 0.5419, 0.0294, 0.7602], ["O", 0.6985, 0.3509, 0.6568], ["O", 0.5095, 0.016, 0.6594], ["N", 0.2383, 0.836, 0.823], ["O", 0.1974, 0.8644, 0.6576], ["Be", 0.9828, 0.1519, 0.7546], ["Be", 0.5508, 0.9263, 0.7862], ["Be", 0.3265, 0.4107, 0.9446], ["Be", 0.6707, 0.3699, 0.9299], ["Be", 0.774, 0.1977, 0.9141], ["O", 0.8529, 0.8978, 0.7072], ["O", 0.7385, 0.0358, 0.9144], ["O", 0.6664, 0.5063, 0.7054], ["Ta", 0.2196, 0.4613, 0.7545], ["N", 0.3518, 0.925, 0.8932], ["N", 0.9638, 0.7212, 0.8279], ["Be", 0.5724, 0.6653, 0.6746], ["Be", 0.9809, 0.1966, 0.6767], ["N", 0.0703, 0.3101, 0.7757], ["Be", 0.5311, 0.9199, 0.7322], ["N", 0.488, 0.5175, 0.9612], ["N", 0.5509, 0.7316, 0.9121], ["O", 0.1473, 0.3309, 0.6592], ["O", 0.6768, 0.304, 0.8071], ["Be", 0.8402, 0.9005, 0.6731], ["Ta", 0.1056, 0.2908, 0.8212], ["Be", 0.4225, 0.6983, 0.7823], ["O", 0.1124, 0.8312, 0.7589], ["N", 0.6584, 0.5024, 0.9123], ["N", 0.0911, 0.4828, 0.827], ["O", 0.6045, 0.9405, 0.862], ["Ta", 0.0791, 0.6302, 0.8052], ["N", 0.3145, 0.6693, 0.8707], ["N", 0.3457, 0.8706, 0.7157], ["Ta", 0.8284, 0.6776, 0.7959], ["Be", 0.751, 0.0018, 0.9472], ["O", 0.6816, 0.8161, 0.6576], ["Be", 0.1905, 0.3012, 0.8938], ["N", 0.6406, 0.5479, 0.8078], ["O", 0.8373, 0.7019, 0.9631], ["O", 0.4778, 0.637, 0.7027], ["Be", 0.5745, 0.2157, 0.8332], ["O", 0.8465, 0.3745, 0.7028], ["Be", 0.5062, 0.4872, 0.7862], ["O", 0.4899, 0.5178, 0.6566], ["Be", 0.6532, 0.422, 0.8222], ["Be", 0.886, 0.2895, 0.7262], ["Be", 0.4452, 0.6363, 0.884], ["O", 0.1553, 0.0223, 0.7047], ["O", 0.6903, 0.0523, 0.8039], ["O", 0.3376, 0.3999, 0.9101], ["O", 0.3363, 0.6988, 0.962], ["O", 0.3487, 0.1607, 0.6576], ["O", 0.096, 0.0873, 0.7538], ["Be", 0.4404, 0.093, 0.7535], ["Be", 0.6588, 0.0531, 0.6766], ["O", 0.0287, 0.9954, 0.9642], ["Ta", 0.6488, 0.652, 0.9382], ["O", 0.8078, 0.2721, 0.7571], ["O", 0.0302, 0.5245, 0.9637], ["O", 0.7682, 0.8445, 0.8047], ["O", 0.5592, 0.8137, 0.7612], ["Be", 0.7926, 0.3699, 0.7808], ["N", 0.0735, 0.15, 0.911], ["N", 0.4473, 0.1696, 0.7188], ["O", 0.8317, 0.6626, 0.6555], ["O", 0.9801, 0.8461, 0.9151], ["O", 0.5058, 0.3858, 0.7613], ["O", 0.1339, 0.6355, 0.9172], ["O", 0.9378, 0.3253, 0.9186], ["O", 0.432, 0.073, 0.8387], ["O", 0.9772, 0.0146, 0.6567], ["Be", 0.1926, 0.5141, 0.8564], ["O", 0.4825, 0.0044, 0.9608], ["O", 0.6867, 0.3643, 0.9631], ["O", 0.5835, 0.3446, 0.8526], ["N", 0.9745, 0.1913, 0.7146], ["O", 0.8142, 0.0288, 0.7571], ["O", 0.3215, 0.1537, 0.9579], ["O", 0.1897, 0.3662, 0.8623], ["Be", 0.0053, 0.2463, 0.9392], ["Ta", 0.5029, 0.4041, 0.8846], ["Be", 0.8136, 0.0242, 0.7196], ["Be", 0.8312, 0.3218, 0.6682], ["Be", 0.7327, 0.8621, 0.7678], ["Ta", 0.2918, 0.5076, 0.6877], ["O", 0.1384, 0.812, 0.9631], ["Be", 0.6658, 0.8994, 0.8938], ["Ta", 0.9988, 0.9789, 0.8872], ["O", 0.4637, 0.8029, 0.8117], ["Ta", 0.3217, 0.013, 0.6881], ["Ta", 0.1779, 0.7185, 0.7331], ["O", 0.8007, 0.8918, 0.8737], ["O", 0.9699, 0.4922, 0.6564], ["N", 0.2864, 0.3518, 0.7186], ["O", 0.6585, 0.9968, 0.7082], ["Be", 0.1357, 0.1776, 0.7201], ["Be", 0.3308, 0.0032, 0.8095], ["N", 0.6594, 0.8406, 0.9623], ["Be", 0.0014, 0.8374, 0.9503], ["O", 0.3353, 0.0794, 0.7797], ["N", 0.6262, 0.2137, 0.9133], ["Ta", 0.9966, 0.8675, 0.7305]]}, "structure_after_r2scan": {"lattice_angstrom": [[9.228, 5.328, 0.0], [-9.228, 5.328, 0.0], [0.0, 0.0, 44.187]], "sites_fractional": [["Si", 0.996, 0.4993, 0.6196], ["Si", 0.1707, 0.837, 0.6211], ["Si", 0.9975, 0.0032, 0.6205], ["Si", 0.1631, 0.3319, 0.6208], ["Si", 0.3279, 0.6616, 0.6199], ["Si", 0.3366, 0.1658, 0.6213], ["Si", 0.4977, 0.4995, 0.6197], ["Si", 0.6676, 0.8285, 0.6196], ["Si", 0.5009, 0.002, 0.6215], ["Si", 0.6701, 0.3353, 0.6202], ["Si", 0.8333, 0.6646, 0.6189], ["Si", 0.8288, 0.163, 0.6205], ["C", 0.1645, 0.6671, 0.6066], ["C", 0.3357, 0.0007, 0.606], ["C", 0.1679, 0.1669, 0.6074], ["C", 0.33, 0.4968, 0.6057], ["C", 0.4993, 0.8316, 0.608], ["C", 0.5008, 0.3337, 0.6071], ["C", 0.6659, 0.664, 0.6052], ["C", 0.8302, 0.9976, 0.6055], ["C", 0.6648, 0.166, 0.6059], ["C", 0.8329, 0.5005, 0.6045], ["C", 0.0012, 0.8359, 0.6074], ["C", 0.9979, 0.3318, 0.6063], ["Si", 0.166, 0.6667, 0.5635], ["Si", 0.3341, 0.0003, 0.5634], ["Si", 0.1671, 0.1667, 0.5638], ["Si", 0.3322, 0.4988, 0.5632], ["Si", 0.5, 0.8333, 0.5639], ["Si", 0.5002, 0.3332, 0.5637], ["Si", 0.6665, 0.666, 0.5629], ["Si", 0.8324, 0.9995, 0.5631], ["Si", 0.6661, 0.1664, 0.5634], ["Si", 0.833, 0.4999, 0.5627], ["Si", 0.0005, 0.834, 0.5637], ["Si", 0.9996, 0.333, 0.5635], ["C", 0.1667, 0.5, 0.5491], ["C", 0.3333, 0.8333, 0.5491], ["C", 0.1667, 1.0, 0.5491], ["C", 0.3333, 0.3333, 0.5491], ["C", 0.5, 0.6667, 0.5491], ["C", 0.5, 0.1667, 0.5491], ["C", 0.6667, 0.5, 0.5491], ["C", 0.8333, 0.8333, 0.5491], ["C", 0.6667, 1.0, 0.5491], ["C", 0.8333, 0.3333, 0.5491], ["C", 0.0, 0.6667, 0.5491], ["C", 0.0, 0.1667, 0.5491], ["Si", 0.1667, 0.5, 0.5062], ["Si", 0.3333, 0.8333, 0.5062], ["Si", 0.1667, 1.0, 0.5062], ["Si", 0.3333, 0.3333, 0.5062], ["Si", 0.5, 0.6667, 0.5062], ["Si", 0.5, 0.1667, 0.5062], ["Si", 0.6667, 0.5, 0.5062], ["Si", 0.8333, 0.8333, 0.5062], ["Si", 0.6667, 1.0, 0.5062], ["Si", 0.8333, 0.3333, 0.5062], ["Si", 0.0, 0.6667, 0.5062], ["Si", 0.0, 0.1667, 0.5062], ["C", 0.1667, 0.6667, 0.4919], ["C", 0.3333, 0.0, 0.4919], ["C", 0.1667, 0.1667, 0.4919], ["C", 0.3333, 0.5, 0.4919], ["C", 0.5, 0.8333, 0.4919], ["C", 0.5, 0.3333, 0.4919], ["C", 0.6667, 0.6667, 0.4919], ["C", 0.8333, 0.0, 0.4919], ["C", 0.6667, 0.1667, 0.4919], ["C", 0.8333, 0.5, 0.4919], ["C", 0.0, 0.8333, 0.4919], ["C", 0.0, 0.3333, 0.4919], ["Si", 0.1667, 0.6667, 0.4492], ["Si", 0.3333, 0.0, 0.4492], ["Si", 0.1667, 0.1667, 0.4492], ["Si", 0.3333, 0.5, 0.4492], ["Si", 0.5, 0.8333, 0.4492], ["Si", 0.5, 0.3333, 0.4492], ["Si", 0.6667, 0.6667, 0.4492], ["Si", 0.8333, 0.0, 0.4492], ["Si", 0.6667, 0.1667, 0.4492], ["Si", 0.8333, 0.5, 0.4492], ["Si", 0.0, 0.8333, 0.4492], ["Si", 0.0, 0.3333, 0.4492], ["C", 1.0, 0.5, 0.4351], ["C", 0.1667, 0.8333, 0.4351], ["C", 0.0, 0.0, 0.4351], ["C", 0.1667, 0.3333, 0.4351], ["C", 0.3333, 0.6667, 0.4351], ["C", 0.3333, 0.1667, 0.4351], ["C", 0.5, 0.5, 0.4351], ["C", 0.6667, 0.8333, 0.4351], ["C", 0.5, 1.0, 0.4351], ["C", 0.6667, 0.3333, 0.4351], ["C", 0.8333, 0.6667, 0.4351], ["C", 0.8333, 0.1667, 0.4351], ["Si", 1.0, 0.5, 0.3923], ["Si", 0.1667, 0.8333, 0.3923], ["Si", 0.0, 0.0, 0.3923], ["Si", 0.1667, 0.3333, 0.3923], ["Si", 0.3333, 0.6667, 0.3923], ["Si", 0.3333, 0.1667, 0.3923], ["Si", 0.5, 0.5, 0.3923], ["Si", 0.6667, 0.8333, 0.3923], ["Si", 0.5, 1.0, 0.3923], ["Si", 0.6667, 0.3333, 0.3923], ["Si", 0.8333, 0.6667, 0.3923], ["Si", 0.8333, 0.1667, 0.3923], ["C", 0.1667, 0.6667, 0.378], ["C", 0.3333, 0.0, 0.378], ["C", 0.1667, 0.1667, 0.378], ["C", 0.3333, 0.5, 0.378], ["C", 0.5, 0.8333, 0.378], ["C", 0.5, 0.3333, 0.378], ["C", 0.6667, 0.6667, 0.378], ["C", 0.8333, 0.0, 0.378], ["C", 0.6667, 0.1667, 0.378], ["C", 0.8333, 0.5, 0.378], ["C", 0.0, 0.8333, 0.378], ["C", 0.0, 0.3333, 0.378], ["H", 0.1667, 0.6667, 0.3538], ["H", 0.3333, 0.0, 0.3538], ["H", 0.1667, 0.1667, 0.3538], ["H", 0.3333, 0.5, 0.3538], ["H", 0.5, 0.8333, 0.3538], ["H", 0.5, 0.3333, 0.3538], ["H", 0.6667, 0.6667, 0.3538], ["H", 0.8333, 0.0, 0.3538], ["H", 0.6667, 0.1667, 0.3538], ["H", 0.8333, 0.5, 0.3538], ["H", 0.0, 0.8333, 0.3538], ["H", 0.0, 0.3333, 0.3538], ["Si", 0.0028, 0.501, 0.0005], ["Si", 0.1626, 0.8307, 0.0007], ["Si", 0.0045, 0.9995, 0.0014], ["Si", 0.1657, 0.3302, 0.9984], ["Si", 0.3348, 0.6716, 0.0001], ["Si", 0.3325, 0.164, 0.9971], ["Si", 0.497, 0.5008, 0.0004], ["Si", 0.667, 0.835, 0.001], ["Si", 0.4977, 0.0007, 0.9985], ["Si", 0.6707, 0.3388, 0.999], ["Si", 0.8329, 0.67, 0.001], ["Si", 0.8381, 0.164, 0.0001], ["C", 0.168, 0.6678, 0.0148], ["C", 0.3316, 0.9994, 0.013], ["C", 0.17, 0.1674, 0.0141], ["C", 0.3303, 0.5009, 0.0136], ["C", 0.5004, 0.8367, 0.0143], ["C", 0.4987, 0.3319, 0.0126], ["C", 0.6651, 0.6659, 0.0147], ["C", 0.8363, 0.9987, 0.0149], ["C", 0.6685, 0.1672, 0.0121], ["C", 0.8364, 0.5035, 0.0139], ["C", 0.9996, 0.8325, 0.0155], ["C", 0.0005, 0.3329, 0.0136], ["Si", 0.1671, 0.667, 0.0572], ["Si", 0.3329, 0.0001, 0.0564], ["Si", 0.1679, 0.1671, 0.0567], ["Si", 0.3322, 0.4999, 0.0566], ["Si", 0.4998, 0.8341, 0.0569], ["Si", 0.4989, 0.3324, 0.0562], ["Si", 0.6663, 0.6663, 0.0572], ["Si", 0.8339, 0.9996, 0.0572], ["Si", 0.6669, 0.1664, 0.0561], ["Si", 0.834, 0.5008, 0.0568], ["Si", 0.9998, 0.833, 0.0576], ["Si", 0.0002, 0.3331, 0.0566], ["C", 0.1667, 0.5, 0.0711], ["C", 0.3333, 0.8333, 0.0711], ["C", 0.1667, 1.0, 0.0711], ["C", 0.3333, 0.3333, 0.0711], ["C", 0.5, 0.6667, 0.0711], ["C", 0.5, 0.1667, 0.0711], ["C", 0.6667, 0.5, 0.0711], ["C", 0.8333, 0.8333, 0.0711], ["C", 0.6667, 1.0, 0.0711], ["C", 0.8333, 0.3333, 0.0711], ["C", 0.0, 0.6667, 0.0711], ["C", 0.0, 0.1667, 0.0711], ["Si", 0.1667, 0.5, 0.114], ["Si", 0.3333, 0.8333, 0.114], ["Si", 0.1667, 1.0, 0.114], ["Si", 0.3333, 0.3333, 0.114], ["Si", 0.5, 0.6667, 0.114], ["Si", 0.5, 0.1667, 0.114], ["Si", 0.6667, 0.5, 0.114], ["Si", 0.8333, 0.8333, 0.114], ["Si", 0.6667, 1.0, 0.114], ["Si", 0.8333, 0.3333, 0.114], ["Si", 0.0, 0.6667, 0.114], ["Si", 0.0, 0.1667, 0.114], ["C", 0.1667, 0.6667, 0.1282], ["C", 0.3333, 0.0, 0.1282], ["C", 0.1667, 0.1667, 0.1282], ["C", 0.3333, 0.5, 0.1282], ["C", 0.5, 0.8333, 0.1282], ["C", 0.5, 0.3333, 0.1282], ["C", 0.6667, 0.6667, 0.1282], ["C", 0.8333, 0.0, 0.1282], ["C", 0.6667, 0.1667, 0.1282], ["C", 0.8333, 0.5, 0.1282], ["C", 0.0, 0.8333, 0.1282], ["C", 0.0, 0.3333, 0.1282], ["Si", 0.1667, 0.6667, 0.171], ["Si", 0.3333, 0.0, 0.171], ["Si", 0.1667, 0.1667, 0.171], ["Si", 0.3333, 0.5, 0.171], ["Si", 0.5, 0.8333, 0.171], ["Si", 0.5, 0.3333, 0.171], ["Si", 0.6667, 0.6667, 0.171], ["Si", 0.8333, 0.0, 0.171], ["Si", 0.6667, 0.1667, 0.171], ["Si", 0.8333, 0.5, 0.171], ["Si", 0.0, 0.8333, 0.171], ["Si", 0.0, 0.3333, 0.171], ["C", 1.0, 0.5, 0.1851], ["C", 0.1667, 0.8333, 0.1851], ["C", 0.0, 0.0, 0.1851], ["C", 0.1667, 0.3333, 0.1851], ["C", 0.3333, 0.6667, 0.1851], ["C", 0.3333, 0.1667, 0.1851], ["C", 0.5, 0.5, 0.1851], ["C", 0.6667, 0.8333, 0.1851], ["C", 0.5, 1.0, 0.1851], ["C", 0.6667, 0.3333, 0.1851], ["C", 0.8333, 0.6667, 0.1851], ["C", 0.8333, 0.1667, 0.1851], ["Si", 1.0, 0.5, 0.2279], ["Si", 0.1667, 0.8333, 0.2279], ["Si", 0.0, 0.0, 0.2279], ["Si", 0.1667, 0.3333, 0.2279], ["Si", 0.3333, 0.6667, 0.2279], ["Si", 0.3333, 0.1667, 0.2279], ["Si", 0.5, 0.5, 0.2279], ["Si", 0.6667, 0.8333, 0.2279], ["Si", 0.5, 1.0, 0.2279], ["Si", 0.6667, 0.3333, 0.2279], ["Si", 0.8333, 0.6667, 0.2279], ["Si", 0.8333, 0.1667, 0.2279], ["C", 0.1667, 0.6667, 0.2422], ["C", 0.3333, 0.0, 0.2422], ["C", 0.1667, 0.1667, 0.2422], ["C", 0.3333, 0.5, 0.2422], ["C", 0.5, 0.8333, 0.2422], ["C", 0.5, 0.3333, 0.2422], ["C", 0.6667, 0.6667, 0.2422], ["C", 0.8333, 0.0, 0.2422], ["C", 0.6667, 0.1667, 0.2422], ["C", 0.8333, 0.5, 0.2422], ["C", 0.0, 0.8333, 0.2422], ["C", 0.0, 0.3333, 0.2422], ["H", 0.1667, 0.6667, 0.2664], ["H", 0.3333, 0.0, 0.2664], ["H", 0.1667, 0.1667, 0.2664], ["H", 0.3333, 0.5, 0.2664], ["H", 0.5, 0.8333, 0.2664], ["H", 0.5, 0.3333, 0.2664], ["H", 0.6667, 0.6667, 0.2664], ["H", 0.8333, 0.0, 0.2664], ["H", 0.6667, 0.1667, 0.2664], ["H", 0.8333, 0.5, 0.2664], ["H", 0.0, 0.8333, 0.2664], ["H", 0.0, 0.3333, 0.2664], ["O", 0.1487, 0.9702, 0.8614], ["N", 0.1649, 0.3085, 0.9595], ["N", 0.2366, 0.6419, 0.7709], ["N", 0.9551, 0.1085, 0.8392], ["N", 0.9969, 0.6915, 0.7101], ["N", 0.1693, 0.5249, 0.7165], ["O", 0.4995, 0.5432, 0.8641], ["Be", 0.7307, 0.1049, 0.7683], ["Be", 0.1506, 0.1434, 0.9474], ["N", 0.9056, 0.534, 0.7803], ["Be", 0.0203, 0.4776, 0.9293], ["O", 0.8574, 0.1448, 0.9633], ["Be", 0.1665, 0.6787, 0.9515], ["O", 0.8292, 0.7711, 0.7572], ["O", 0.3113, 0.637, 0.6565], ["N", 0.8226, 0.1613, 0.6595], ["Be", 0.3216, 0.0399, 0.8705], ["Ta", 0.8437, 0.5344, 0.6873], ["Ta", 0.4389, 0.0778, 0.9241], ["Ta", 0.3985, 0.8389, 0.8494], ["Be", 0.2574, 0.733, 0.8977], ["Be", 0.1071, 0.8372, 0.84], ["Be", 0.4949, 0.7663, 0.9455], ["Be", 0.2223, 0.1182, 0.7791], ["O", 0.3927, 0.5243, 0.7815], ["Ta", 0.7638, 0.9586, 0.8331], ["O", 0.3702, 0.1744, 0.8928], ["Ta", 0.4782, 0.3497, 0.7208], ["O", 0.2281, 0.2077, 0.8076], ["O", 0.5454, 0.0194, 0.7604], ["O", 0.6991, 0.3447, 0.6568], ["O", 0.5087, 0.0112, 0.6597], ["N", 0.2374, 0.8237, 0.8234], ["O", 0.1971, 0.8575, 0.6577], ["Be", 0.9838, 0.1406, 0.7539], ["Be", 0.5553, 0.9157, 0.7862], ["Be", 0.327, 0.4072, 0.9445], ["Be", 0.6711, 0.3648, 0.9301], ["Be", 0.7759, 0.1926, 0.9136], ["O", 0.8519, 0.8847, 0.7069], ["O", 0.741, 0.0304, 0.9141], ["O", 0.6683, 0.4947, 0.7062], ["Ta", 0.2228, 0.4494, 0.7548], ["N", 0.3549, 0.9167, 0.8934], ["N", 0.9644, 0.7081, 0.8277], ["Be", 0.5699, 0.6601, 0.6745], ["Be", 0.976, 0.1756, 0.6758], ["N", 0.0731, 0.2968, 0.7754], ["Be", 0.5315, 0.912, 0.7319], ["N", 0.487, 0.5138, 0.9614], ["N", 0.5503, 0.7269, 0.9123], ["O", 0.151, 0.3275, 0.6589], ["O", 0.6799, 0.2916, 0.8072], ["Be", 0.8397, 0.8894, 0.6728], ["Ta", 0.1066, 0.2757, 0.8212], ["Be", 0.4229, 0.6881, 0.7824], ["O", 0.1083, 0.8173, 0.7597], ["N", 0.6552, 0.4956, 0.9126], ["N", 0.0951, 0.4707, 0.8264], ["O", 0.6055, 0.9313, 0.8618], ["Ta", 0.0822, 0.6178, 0.8047], ["N", 0.3154, 0.6589, 0.8712], ["N", 0.3469, 0.8624, 0.7161], ["Ta", 0.8335, 0.6668, 0.7949], ["Be", 0.7518, 0.9972, 0.947], ["O", 0.6809, 0.8115, 0.6577], ["Be", 0.1941, 0.2937, 0.8936], ["N", 0.6467, 0.5361, 0.8067], ["O", 0.8361, 0.7, 0.9632], ["O", 0.4753, 0.6272, 0.7028], ["Be", 0.575, 0.2046, 0.8331], ["O", 0.8472, 0.3646, 0.7027], ["Be", 0.509, 0.478, 0.7857], ["O", 0.4929, 0.5139, 0.6566], ["Be", 0.6586, 0.4114, 0.8221], ["Be", 0.8885, 0.2782, 0.7252], ["Be", 0.447, 0.627, 0.8845], ["O", 0.1555, 0.0095, 0.7041], ["O", 0.6967, 0.0432, 0.8039], ["O", 0.3397, 0.3942, 0.91], ["O", 0.3353, 0.6962, 0.9623], ["O", 0.3504, 0.1575, 0.6582], ["O", 0.0974, 0.0754, 0.7535], ["Be", 0.4421, 0.0818, 0.7536], ["Be", 0.6595, 0.0465, 0.6765], ["O", 0.0284, 0.9927, 0.9644], ["Ta", 0.6479, 0.6468, 0.9385], ["O", 0.8114, 0.2607, 0.7566], ["O", 0.0296, 0.5204, 0.9639], ["O", 0.7721, 0.834, 0.805], ["O", 0.5614, 0.8015, 0.7617], ["Be", 0.7952, 0.3567, 0.7805], ["N", 0.0756, 0.1438, 0.9111], ["N", 0.4467, 0.1591, 0.7191], ["O", 0.8329, 0.6591, 0.6562], ["O", 0.9787, 0.8439, 0.9151], ["O", 0.5013, 0.3725, 0.7609], ["O", 0.1351, 0.6302, 0.9175], ["O", 0.9393, 0.3207, 0.9185], ["O", 0.432, 0.0622, 0.839], ["O", 0.9758, 0.0153, 0.6573], ["Be", 0.1985, 0.5052, 0.8556], ["O", 0.4826, 0.0005, 0.961], ["O", 0.6835, 0.3628, 0.9634], ["O", 0.5869, 0.3352, 0.8524], ["N", 0.9745, 0.1782, 0.7142], ["O", 0.8157, 0.0166, 0.7569], ["O", 0.3205, 0.1511, 0.9583], ["O", 0.1955, 0.3568, 0.8617], ["Be", 0.0054, 0.2412, 0.939], ["Ta", 0.5045, 0.396, 0.884], ["Be", 0.8132, 0.0116, 0.7195], ["Be", 0.8319, 0.315, 0.6681], ["Be", 0.7345, 0.8503, 0.7678], ["Ta", 0.288, 0.4996, 0.6875], ["O", 0.1364, 0.8082, 0.9632], ["Be", 0.6667, 0.8918, 0.8936], ["Ta", 0.9992, 0.975, 0.8864], ["O", 0.466, 0.7941, 0.8118], ["Ta", 0.3252, 0.0055, 0.6875], ["Ta", 0.1799, 0.7088, 0.7334], ["O", 0.7982, 0.8795, 0.874], ["O", 0.9706, 0.4863, 0.6565], ["N", 0.2842, 0.3423, 0.719], ["O", 0.6594, 0.9879, 0.708], ["Be", 0.1348, 0.1682, 0.7195], ["Be", 0.3305, 0.9909, 0.8098], ["N", 0.6585, 0.837, 0.9623], ["Be", 0.001, 0.836, 0.9502], ["O", 0.3359, 0.0662, 0.7798], ["N", 0.628, 0.2082, 0.9136], ["Ta", 0.9985, 0.8583, 0.7301]]}, "definitions": "The barrier for holes is the channel's valence edge less the insulator's, and that for electrons is the insulator's conduction edge less the channel's. By our own rule, the glass's valence edge passes over one filled level for every 20 anions, which in oxides usually puts it 0.2 to 0.7 eV under the highest, and with nitrogen can put it further. Its conduction edge passes over up to as many empty levels that are spread over fewer than ten atoms.", "run_times": ["r²SCAN and HSE06 on the channel's crystal (8 atoms): 8 s on 16 vCPUs (Intel Xeon).", "melt, quench and vibrations of the glass with PET-MAD, 6 runs (129 atoms): 2,980 to 4,821 s each on 4 vCPUs (AMD EPYC).", "r²SCAN relaxation of the glass in the DFT code, 6 runs (129 atoms): 177 to 605 s each on 16 vCPUs (AMD EPYC, Intel Xeon).", "levels of the glass in the DFT code, once with HSE06 and twice with dielectric-dependent PBE0, 6 runs (129 atoms): 220 to 922 s each on 16 vCPUs (AMD EPYC, Intel Xeon).", "melt and quench of the insulator on the channel with PET-MAD, 10 runs (300 atoms): 934 to 1,247 s each on 16 vCPUs (AMD EPYC, Intel Xeon).", "r²SCAN relaxation of the stack in the DFT code, 10 runs (396 atoms): 188 to 365 s each on 16 vCPUs (AMD EPYC, Intel Xeon)."]}